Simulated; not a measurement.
{"property": "core-level binding energies and their shifts (XPS)", "surface": "bare β-Si₃N₄(0001)", "species": "C2H6 (ethane), after a reaction on the surface. It is split into C2H5 (bonded to the surface's Si) and H (bonded to the surface's N). Within the adsorbate 1 C–H bond opened.", "structure_from": "r²SCAN+rVV10 in our DFT code relaxed it, after a search with a learned potential. That search was for the whole adsorbate and met this product on the way, so other products may lie lower, and the barrier to it wasn't calculated. In that functional it lies at -2.04 eV from the clean slab and the free adsorbate.", "series": ["Core levels of the products of the adsorption of ethyl compounds, EtX, on bare β-Si₃N₄(0001), changing the head group X", "Core levels of the products of the adsorption of C2H6 on β-Si₃N₄(0001), changing how the surface is ended"], "slab": "The slab was cut from the bulk crystal, with five atomic planes. Its lowest layers are held at the bulk's places, and their cut bonds are capped with H. Its top was annealed with the learned potential PET-MAD-S 1.6, and r²SCAN+rVV10 then chose among several forms. Here its cell has 45 Si, 60 N, 24 H and 2 C in all, on 1.50 nm², which makes 0.67 of the added species per nm². This is the cleaved face, whose threefold Si and twofold N atoms have states in the gap. The crystal's own narrow channels run straight through the slab, to its held back. The clean face is metastable, as a rearranged form of a slab of 123 atoms lies about 1.5 eV lower in r²SCAN+rVV10.", "definition": "A binding energy is the energy that takes one electron out of that atom's core shell, with the other electrons relaxed and the nuclei held, as in the main line of an X-ray photoelectron spectrum (XPS). It counts from the clean face's vacuum level, with the substrate's own lines held where they are on the clean face, as spectra are aligned in practice. A measured spectrum counts from the sample's Fermi level, and so lies several eV lower, so it's the distances between the lines here, the substrate's included, that compare with one. A shift is this line less the other, so that a positive one is a higher binding energy. Its initial-state part is the change in the depth of the shell's Kohn–Sham level without a hole, and its final-state part is the rest, which is negative where the hole is better screened. Satellites, multiplets and vibrations are left out.", "method": "Plane-wave PAW DFT in VASP 6.6.1, in r²SCAN, HSE06 and PBEsol, all on that one structure, with a cutoff of 450 eV, real-space projectors, Gaussian smearing of 0.05 eV, the Γ point, and the Coulomb kernel cut off across the vacuum. The PAW files are Si_GW, N_GW, H and C. Each energy is the difference of two self-consistent total energies, with and without the hole (ΔSCF). The hole is spherical and has no spin, and the rest of the core is frozen. The runs have no spin. The electron leaves the slab. Our own classical correction turns the thin slab, with a hole in every cell, into a thick solid with one hole. It treats the hole as a charge in a layered dielectric (after Komsa and Pasquarello, Phys. Rev. Lett. 110, 095505, 2013), whose permittivity is the slab's own answer to a field in r²SCAN. With a hole the bands' fillings are held, with few or no empty bands, so VASP's warnings of too few bands and of their order are expected. The energy is minimised until a step gains under 3 meV, or for at most 16 steps (twice, if those still gain over 30), in PBEsol from the ground state's orbitals, and then in each other functional from the last one's. That aims at the state which grows out of the ground state, though where the hole pulls an empty level down, electrons can drift into it. Charges are Bader's, from critic2, and count the hole's own. They're only a rough guide to a shift, since a hole makes its atom's basin swell, and the border between two atoms of one element moves easily. So a species' gain of Bader electrons overstates what the hole draws from the slab, most of all where its atom is bonded to the surface. A bond here is a distance within about 0.4 Å of the sum of two covalent radii.", "scale": "The calculation gives only differences, so each functional is made to match one measured line of each element, which no shift depends on: C 1s at 290.84 eV in CH4 gas (as given by Wang and Chong, 2025); Si 2p3/2 at 107.1 eV in SiH4 gas (our estimate from the 107.3 eV that Ozaki et al., 2016 give for Si 2p, which we take for the doublet's centre); N 1s at 405.52 eV in NH3 gas (as given by Jana and Herbert, 2023).", "known_errors": "Our lab check was on OH, water and small molecules on oxides, half of them on TiO₂. r²SCAN missed 14 measured shifts between two lines of one element in one sample by 0.30 eV on average, or 11% of their mean size (HSE06 by 0.31 eV and PBEsol by 0.29 eV), and by 1.1 at most, and had the right sign in 14 of the 14 of 0.2 eV or more. It missed 4 distances between lines of unlike elements by 0.34 eV on average, or 0.16% (HSE06 by 0.26 eV and PBEsol by 0.53 eV), and by 0.5 at most. That met our own marks. It had no case like this one, with such a species on this sort of substrate, so these values' errors may be larger. On the molecules by which we chose the PAW files, r²SCAN's shifts differed on average from those of all-electron PySCF, whose whole core relaxes, by 0.05 eV for C (1%; 10 molecules; 0.03 eV in the final-state part alone), 0.18 eV for Si (7%; 6 molecules; 0.11 eV in the final-state part alone) and 0.04 eV for N (1%; 8 molecules; 0.02 eV in the final-state part alone). In tests on a few insulators and semiconductors, a line moved by 0.03 eV on average and 0.16 at most with the holes twice as far apart, at the same coverage (21 holes, in PBEsol); by 0.03 eV on average and 0.10 at most with a thicker slab (9 holes, in PBEsol); by 0.01 eV on average and 0.08 at most with a finer k-mesh (15 holes, in PBEsol); by 0.03 eV on average and 0.13 at most with a cutoff of 600 eV and exact projectors (9 holes, in r²SCAN). Between our thin slabs of one compound, the distance of the substrate's own lines from each other varies by up to about 0.4 eV (0.7 in SrTiO₃). No shift of a surface species from a free molecule was checked against measurements, and such a one also has the error of the face's vacuum level. The lines are for this coverage, and include the field of the species in the other cells. In three PBEsol tests outside metals, a quarter of the coverage moved a line by 0.14 to 0.37 eV, or 14 to 27% of the species' change to the vacuum level. A line also depends on its structure: bonds 0.02 Å shorter moved one molecule's Hf 4f by 0.22 eV.", "substrate": {"about": "Its own lines are of a hole on one atom near the clean slab's middle, which is only 3 Å under its outermost atoms, moved by their initial-state shifts to the mean of that element's atoms there.", "binding_energy_eV": {"Si 2p3/2": {"r²SCAN": 106.81, "HSE06": 106.81, "PBEsol": 106.73}, "N 1s": {"r²SCAN": 402.64, "HSE06": 402.66, "PBEsol": 402.81}}, "standard_deviation_of_those_atoms'_levels_in_r²SCAN_eV": {"Si": 0.15, "N": 0.25}, "electronic_permittivity_in_the_slab's_middle_in_r²SCAN": 4.3, "change_of_the_vacuum_level_from_the_clean_face's_in_r²SCAN_eV": -0.25}, "lines": [{"line": "C 1s", "atom": "C1", "which_is": "C in C2H5, bonded to 2 H and C, and to Si of the surface", "atoms_like_it_with_itself": 1, "bond_lengths_ang": {"H": [1.09, 1.09], "C": [1.53], "surface Si": [1.87]}, "height_over_the_clean_face's_outermost_heavy_atom_ang": 1.5, "binding_energy_eV": {"r²SCAN": 289.13, "HSE06": 289.15, "PBEsol": 289.27}, "shifts": [{"from": "free C2H6's C bonded to 3 H and C", "eV": {"r²SCAN": -1.6, "HSE06": -1.59, "PBEsol": -1.49}, "initial-state_part_in_r²SCAN_eV": 0.36, "final-state_part_in_r²SCAN_eV": -1.96}], "in_r²SCAN": {"bader_charge_without_and_with_the_hole_e": [-0.7, -1.39], "species'_gain_of_bader_electrons_with_the_hole": 0.24, "correction_for_the_hole's_images_already_included_eV": 2.11}}, {"line": "C 1s", "atom": "C2", "which_is": "C in C2H5, bonded to 3 H and C", "atoms_like_it_with_itself": 1, "bond_lengths_ang": {"H": [1.09, 1.09, 1.09], "C": [1.53]}, "height_over_the_clean_face's_outermost_heavy_atom_ang": 2.7, "binding_energy_eV": {"r²SCAN": 289.91, "HSE06": 289.91, "PBEsol": 289.95}, "shifts": [{"from": "free C2H6's C bonded to 3 H and C", "eV": {"r²SCAN": -0.81, "HSE06": -0.83, "PBEsol": -0.81}, "initial-state_part_in_r²SCAN_eV": 0.51, "final-state_part_in_r²SCAN_eV": -1.32}], "in_r²SCAN": {"bader_charge_without_and_with_the_hole_e": [0.0, -1.1], "species'_gain_of_bader_electrons_with_the_hole": 0.15, "correction_for_the_hole's_images_already_included_eV": 2.32}}, {"line": "Si 2p3/2", "atom": "Si3", "which_is": "surface Si bonded to 3 N, and to C of the species", "atoms_like_it_with_itself": 1, "bond_lengths_ang": {"N": [1.63, 1.79, 1.89], "species C": [1.87]}, "height_over_the_clean_face's_outermost_heavy_atom_ang": -0.1, "binding_energy_eV": {"r²SCAN": 105.9, "HSE06": 105.92, "PBEsol": 105.9}, "shifts": [{"from": "the substrate's own line", "eV": {"r²SCAN": -0.9, "HSE06": -0.89, "PBEsol": -0.83}, "initial-state_part_in_r²SCAN_eV": -0.93, "final-state_part_in_r²SCAN_eV": 0.03}], "in_r²SCAN": {"bader_charge_without_and_with_the_hole_e": [2.96, 2.59], "correction_for_the_hole's_images_already_included_eV": 1.91}}, {"line": "N 1s", "atom": "N4", "which_is": "surface N bonded to H and 2 Si", "atoms_like_it_with_itself": 1, "bond_lengths_ang": {"H": [1.02], "Si": [1.67, 1.76]}, "height_over_the_clean_face's_outermost_heavy_atom_ang": -0.3, "binding_energy_eV": {"r²SCAN": 404.23, "HSE06": 404.27, "PBEsol": 404.26}, "shifts": [{"from": "the substrate's own line", "eV": {"r²SCAN": 1.59, "HSE06": 1.61, "PBEsol": 1.45}, "initial-state_part_in_r²SCAN_eV": 1.26, "final-state_part_in_r²SCAN_eV": 0.33}], "in_r²SCAN": {"bader_charge_without_and_with_the_hole_e": [-1.96, -1.55], "correction_for_the_hole's_images_already_included_eV": 1.85}}], "agreement_of_the_functionals": {"shifts_whose_sign_they_agree_on": 4, "shifts_whose_sign_they_disagree_on": 0, "their_mean_span": "0.09 eV, or 8% of the shifts' mean size"}, "clean_face's_top_atoms'_binding_energies_in_r²SCAN_eV": ["N bonded to 3 Si, 0.0 Å deep: 404.16", "Si bonded to 3 N, 0.5 Å deep: 107.24", "N bonded to 2 Si, 0.2 Å deep: 401.74", "Si bonded to 4 N, 1.6 Å deep: 106.64", "N bonded to 3 Si, 1.7 Å deep: 402.12", "N bonded to 3 Si, 1.7 Å deep: 402.98"], "structure": {"about": "In Å, with z along the outward normal. The atoms with lines are numbered, and the rest of the species and the slab's nearest atoms follow.", "cell_ang": [[13.158, 0.0, 0.0], [-6.579, 11.395, 0.0], [0.0, 0.0, 21.0]], "atoms": ["C1 0.00 0.00 0.00", "C2 -0.18 0.95 1.19", "Si3 -0.56 0.79 -1.60", "N4 2.75 1.16 -1.74", "H 0.53 1.78 1.17", "H -0.04 0.42 2.14", "H -1.18 1.38 1.20", "H 1.00 -0.43 -0.02", "H -0.65 -0.87 0.12", "H 2.41 0.54 -1.01", "N -2.17 1.05 -1.70", "Si 1.86 2.55 -1.96", "Si 3.23 0.25 -3.17", "N 0.12 0.11 -3.12", "N 0.26 2.49 -1.47", "N 0.38 -2.37 -1.73", "N 2.48 3.49 -3.19", "N 2.52 -1.30 -3.10", "N 4.95 0.04 -3.18", "N 2.78 1.12 -4.61", "Si -3.04 1.13 -3.09", "Si -0.40 0.88 -4.59", "Si 0.78 -1.49 -3.10", "Si -0.54 3.93 -1.94", "Si 2.03 2.69 -4.67", "N -2.11 1.06 -4.62", "Si -0.50 -3.68 -1.95", "Si 6.12 0.16 -1.95", "N 0.32 2.48 -4.60"]}, "run_times": ["the ground state of a slab in VASP, in PBEsol and then r²SCAN and then HSE06, with its answer to a field (131 atoms): 1,226 s on 16 vCPUs (AMD EPYC).", "a core hole of a slab in VASP, in PBEsol and then r²SCAN and then HSE06, 4 runs (131 atoms): 574 to 767 s each on 16 vCPUs (AMD EPYC, Intel Xeon)."]}